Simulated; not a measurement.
{"formula": "Rb2Mg(SeO4)2·6H2O", "space_group": "P2_1/c", "property": "electric field gradients and quadrupole couplings", "method": {"name": "r²SCAN", "program": "dft", "known_error": "In our tests on 74 crystals, 83 quadrupole couplings of various elements lay typically 10% from the measured ones, and within 25% four times in five, though small ones can be far off."}, "notes": ["The gradients are for atoms at rest. Vzz is the tensor's principal value of largest size. A coupling is the size of eQVzz/h, for the isotope's tabulated quadrupole moment Q (Stone, IAEA, INDC(NDS)-0833, 2021). A site's number counts its element's sites in the structure's order.", "Our tests had no ²H. Where water or a CH₃, NH₃ or NH₄ group turns, a measured coupling is an average, and can be far smaller.", "The remaining notes are on the crystal's structure and ground state.", "The gap in r²SCAN is typically 20 to 30% too narrow, by our tests."], "caution": "Some of these results are doubtful; see the notes after them.", "structure": {"cell": {"a": 6.347, "b": 12.575, "c": 9.351, "beta": 104.96}, "sites": [["Rb", "4e", 0.3382, 0.1559, 0.6321], ["Mg", "2a", 0, 0, 0], ["H", "4e", -0.0057, 0.184, 0.8534], ["H", "4e", 0.0738, 0.5949, 0.7664], ["H", "4e", 0.0926, 0.1256, 0.24], ["H", "4e", 0.3152, 0.0885, 0.209], ["H", "4e", 0.3295, 0.6383, 0.5259], ["H", "4e", 0.3375, 0.5574, 0.401], ["Se", "4e", 0.2722, 0.6374, 0.0956], ["O", "4e", 0.0195, 0.109, 0.8336], ["O", "4e", 0.0407, 0.6801, 0.1258], ["O", "4e", 0.1631, 0.1079, 0.1615], ["O", "4e", 0.2258, 0.5677, 0.9423], ["O", "4e", 0.2889, 0.5655, 0.4919], ["O", "4e", 0.403, 0.5607, 0.2335], ["O", "4e", 0.4312, 0.7396, 0.0868]], "relaxed_in": "r²SCAN", "starting_structure": "a calculated one from the Materials Project"}, "values": {"sites": {"Rb": {"Vzz_1e21_V_per_m2": 2.05, "asymmetry": 0.75, "isotope": "87Rb", "quadrupole_coupling_size_MHz": 6.63, "highest_NQR_line_MHz": 3.62}, "Mg": {"Vzz_1e21_V_per_m2": -0.99, "asymmetry": 0.37, "Vzz_axis": "towards a neighbouring O", "isotope": "25Mg", "quadrupole_coupling_size_MHz": 4.76, "highest_NQR_line_MHz": 1.39}, "H1": {"Vzz_1e21_V_per_m2": 3.27, "asymmetry": 0.11, "isotope": "2H", "quadrupole_coupling_size_MHz": 0.226, "highest_NQR_line_MHz": 0.176}, "H2": {"Vzz_1e21_V_per_m2": 3.23, "asymmetry": 0.12, "isotope": "2H", "quadrupole_coupling_size_MHz": 0.223, "highest_NQR_line_MHz": 0.174}, "H3": {"Vzz_1e21_V_per_m2": 3.48, "asymmetry": 0.11, "isotope": "2H", "quadrupole_coupling_size_MHz": 0.241, "highest_NQR_line_MHz": 0.187}, "H4": {"Vzz_1e21_V_per_m2": 3.29, "asymmetry": 0.12, "isotope": "2H", "quadrupole_coupling_size_MHz": 0.227, "highest_NQR_line_MHz": 0.177}, "H5": {"Vzz_1e21_V_per_m2": 3.29, "asymmetry": 0.13, "isotope": "2H", "quadrupole_coupling_size_MHz": 0.228, "highest_NQR_line_MHz": 0.178}, "H6": {"Vzz_1e21_V_per_m2": 3.37, "asymmetry": 0.13, "isotope": "2H", "quadrupole_coupling_size_MHz": 0.233, "highest_NQR_line_MHz": 0.182}, "Se": {"Vzz_1e21_V_per_m2": -1.51, "asymmetry": 0.75}, "O1": {"Vzz_1e21_V_per_m2": -12.8, "asymmetry": 0.8, "isotope": "17O", "quadrupole_coupling_size_MHz": 7.92, "highest_NQR_line_MHz": 2.17}, "O2": {"Vzz_1e21_V_per_m2": 17.0, "asymmetry": 0.09, "isotope": "17O", "quadrupole_coupling_size_MHz": 10.5, "highest_NQR_line_MHz": 3.15}, "O3": {"Vzz_1e21_V_per_m2": -13.0, "asymmetry": 0.83, "isotope": "17O", "quadrupole_coupling_size_MHz": 8.05, "highest_NQR_line_MHz": 2.19}, "O4": {"Vzz_1e21_V_per_m2": 17.3, "asymmetry": 0.05, "isotope": "17O", "quadrupole_coupling_size_MHz": 10.7, "highest_NQR_line_MHz": 3.21}, "O5": {"Vzz_1e21_V_per_m2": -13.3, "asymmetry": 0.74, "isotope": "17O", "quadrupole_coupling_size_MHz": 8.23, "highest_NQR_line_MHz": 2.27}, "O6": {"Vzz_1e21_V_per_m2": 16.9, "asymmetry": 0.09, "isotope": "17O", "quadrupole_coupling_size_MHz": 10.5, "highest_NQR_line_MHz": 3.13}, "O7": {"Vzz_1e21_V_per_m2": 16.9, "asymmetry": 0.07, "isotope": "17O", "quadrupole_coupling_size_MHz": 10.5, "highest_NQR_line_MHz": 3.14}}}, "ground_state": {"method": "r²SCAN", "program": "dft", "energy_above_hull_meV_per_atom": 0, "magnetic_order": "none"}, "notes_on_the_results": {"notes": ["Where the asymmetry is near 1, Vzz's sign and axis say little."]}, "run_times": {"this_property": ["r²SCAN single point with electric field gradients (62 atoms, 63 k-points): 30 s on 16 vCPUs (Intel Xeon)."]}}